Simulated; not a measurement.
{"formula": "TaMnRu2", "space_group": "Fm-3m", "property": "magnetic ground state among collinear orders", "method": {"name": "r²SCAN", "program": "dft", "known_error": "On metals of V to Ni other than oxides and halides in our tests, it told rightly whether a magnet has a net moment or is an antiferromagnet in 82 of 96, made strong magnets' net moments 14% too large on average, and gave moments to 13 of 22 that have no magnetic order. Its competing phases and elements may have used any of our builds. Put on one zero, their energies agreed within 0.13 meV per atom in nine of ten, but about one magnetic run in fifty ended in another state."}, "notes": ["The moments are spins alone, and a site's is that within a sphere whose radius is about 0.4 of its atom's shortest bond.", "The values with spin–orbit coupling rest on a further run, with no atom moved and the spins started along c. All the others leave it out.", "Plain r²SCAN's moments in the antiferromagnetic metals that we tested were about right where the measured ones are large, but 1 to 2 μB too high where those are about 2 μB or less. Plain r²SCAN also gives moments, small or large, to many metals that have no magnetic order."], "caution": "Some of these results are doubtful; see the notes after them.", "structure": {"cell": {"a": 6.181}, "sites": [["Ta", "4a", 0, 0, 0], ["Mn", "4b", 0.5, 0.5, 0.5], ["Ru", "8c", 0.25, 0.25, 0.25]], "relaxed_in": "r²SCAN", "starting_structure": "a calculated one from the Open Quantum Materials Database"}, "values": {"magnetic_order": "antiferromagnetic", "kind_of_order_is_decided_in_this_method": true, "net_moment_μB_per_formula_unit": 0.0, "site_moments_μB": {"Mn": [3.83, -3.83], "Ru": [0.24, -0.24]}, "with_spin_orbit": {"sizes_of_spin_moments_μB": {"Mn": 3.82, "Ru": 0.25}}, "without_it_on_the_same_k_points": {"sizes_of_spin_moments_μB": {"Mn": 3.83, "Ru": 0.25}}, "list_of_orders": [{"order": "the ground state's order (spins opposed in half of the Mn–Mn pairs at 4.37 Å and all at 6.18 Å)", "energy_meV_per_magnetic_atom": -2.3}, {"order": "parallel spins", "energy_meV_per_magnetic_atom": 0}, {"order": "spins opposed in 1/4 of the Mn–Mn pairs at 4.37 Å and half at 6.18 Å", "energy_meV_per_magnetic_atom": 13.3}, {"order": "spins opposed in half of the Mn–Mn pairs at 4.37 Å and 2/3 at 6.18 Å", "energy_meV_per_magnetic_atom": 27}]}, "ground_state": {"method": "r²SCAN", "program": "dft", "energy_above_hull_meV_per_atom": 0}, "notes_on_the_results": {"notes": ["By their coarse meshes of k-points, the list's energies can be several meV off.", "Spins are opposed in half of the Mn–Mn pairs at 4.37 Å and in all at 6.18 Å. The spins form alternating (111) layers, 3.6 Å apart.", "This is the lowest state found from six collinear starts. The list's distances and energies, per Mn, are from rougher runs with fewer k-points, on the structure relaxed from parallel spins. With the two compared states relaxed and with the full k-points, this state lies 6.0 meV per Mn below parallel spins. The list leaves out further states, from +61 up.", "In its magnetic order, a distortion strains the crystal by up to 0.5% and shifts atoms by up to 0.01 Å, which is averaged out in the structure that is given."]}}